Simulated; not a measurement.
{"formula": "LiNiH3", "space_group": "Pm-3m", "property": "surface energy and work function", "of": {"face": "(1 1 0)", "terminations": ["2 H, with LiNiH at 1.14 Å beneath it as cut", "LiNiH, with 2 H at 1.14 Å beneath it as cut"]}, "method": {"name": "r²SCAN on a slab", "program": "dft", "known_error": "In our r²SCAN tests, work functions were 0.2 eV too low on average and up to 0.7 (37 faces of 16 crystals), and five elements' mean surface energies within 21% of measurement; compounds' are untested."}, "notes": ["The slab has no spin, so any moment that Ni would take up at the face is left out.", "The surface stress is rough: in our test on one face of a metal, it went from 0.8 to 1.9 N/m with the mesh and the thickness.", "The cut breaks 41.0 Li–H (2.27 Å) and 13.7 Ni–H (1.61 Å) bonds per nm², for the two new faces together.", "The slab's two sides differ, so its energy and stress are their means, and any pair of numbers is in the order of the terminations.", "The slab is bare and stoichiometric. A learned potential (PET-OMat) chose its cut and starting positions, from which r²SCAN relaxed it, with its middle held. A reconstruction may have been missed, and no other thickness was tried."], "structure": {"cell": {"a": 3.216}, "sites": [["Li", "1a", 0, 0, 0], ["Ni", "1b", 0.5, 0.5, 0.5], ["H", "3c", 0, 0.5, 0.5]], "relaxed_in": "r²SCAN", "starting_structure": "a calculated one from the Materials Cloud three-dimensional crystals database, as copied in the data set Massive Atomic Diversity", "slab": {"atoms": 30, "thickness_A": 13.6, "surface_cell": {"a": 3.22, "b": 4.55, "gamma": 90.0}}}, "values": {"mean_surface_energy_J_per_m2": 1.24, "work_function_eV": [4.77, 4.14], "mean_tensile_surface_stress_averaged_over_directions_N_per_m": 1.2, "outer_atoms_move_out_from_slab_middle_A": [{"H": -0.09}, {"Ni": -0.06, "H": 0.3, "Li": -0.22}]}, "ground_state": {"method": "r²SCAN", "program": "dft", "energy_above_hull_meV_per_atom": 0, "magnetic_order": "none"}, "notes_on_the_results": {"notes": ["Another cut of this face gives 1.08 J/m²."]}, "run_times": {"this_property": ["The learned potential PET-OMat, first guess at the structure, which DFT may not use (5 atoms): 8 s on 4 vCPUs (AMD EPYC).", "The learned potential PET-OMat, screening and relaxations of candidate slabs, 3 runs (at most 112 atoms): from 42 s (1 face) to 4.3 min (7 faces) on 16 vCPUs (AMD EPYC), summing to 6.0 min.", "r²SCAN relaxation in a fixed cell, 5 runs (cell with vacuum): from 14 s (25 atoms, 144 k-points, 4 steps) to 61 s (60 atoms, 40 k-points, 5 steps) on 16 vCPUs (Intel Xeon), summing to 2.6 min.", "r²SCAN single point, 5 runs (cell with vacuum): from 19 s (25 atoms, 289 k-points) to 65 s (60 atoms, 84 k-points) on 16 vCPUs (Intel Xeon), summing to 3.7 min.", "r²SCAN single point, 4 runs: from 16 s (5 atoms, 6,069 k-points) to 1.8 min (10 atoms, 2,940 k-points) on 4 vCPUs (Intel Xeon), summing to 3.8 min.", "Together these used 3.6 vCPU-hours.", "These runs were for 5 cuts of its faces together."]}}